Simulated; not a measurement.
{"formula": "Na2CrIr2S6", "space_group": "C2/m", "property": "orbital make-up of the electronic states", "method": {"name": "r²SCAN, with Löwdin's projections of the states", "program": "our DFT code", "known_error": "In our tests on 61 crystals, our DFT code and VASP agreed within 0.05 eV on a centre and 1 point on a share nine times in ten, but another choice of orbitals often changes a share by 10 to 60% of itself, and typically moves a centre by 0.1 eV, or by 0.3 for an early metal's d and 0.7 for a metal's p."}, "notes": ["Our DFT code projects the states on free atoms' orbitals, made orthogonal by Löwdin's method, and our own script averages over energy, so counts and shares are approximate.", "A shell's centre is the mean energy of the middle 80% of its filled states, over all its element's atoms, and its marks are the means around their 10% and 90% points. Its count includes its share of the bonds, so a formally empty shell has one too.", "Energies are from the Fermi level, and states are counted down to −12 eV, or −17 for Cr 3d and S 3p. A shell may have gaps between its marks, so its centre is a mean and needn't be a level. Weight in a distant band can pull a mark far out, and the centre too.", "Densities of states are of both spins, and are converged to about 5%, except beside narrow peaks and in dips. Those at the Fermi level are averaged over about 0.1 eV, so beside a steep edge they take in its tail.", "The rest of the states lies in shells that aren't named, such as most elements' outer s, or in no orbital, as between the atoms. Most metals' empty p shells aren't projected on, so their neighbours' counts and shares take in part of that weight.", "These states are calculated without spin–orbit coupling, which would split Ir 5d.", "The remaining notes are on the crystal's structure and ground state.", "Without a U, r²SCAN can turn an insulating sulfide or selenide with moments into a metal, as r²SCAN did GaV₄S₈ in our tests, though most such metals had no gap in HSE06 either.", "r²SCAN can give a metal moments that are too large, or that the real one lacks, and can choose the wrong order."], "structure": {"cell": {"a": 6.09, "b": 10.73, "c": 6.823, "beta": 107.56}, "sites": [["Na", "4g", 0, 0.1652, 0], ["Cr", "2c", 0, 0, 0.5], ["Ir", "4h", 0, 0.3351, 0.5], ["S", "4i", 0.2763, 0, 0.3056], ["S", "8j", 0.2314, 0.1706, 0.6916]], "relaxed_in": "r²SCAN", "starting_structure": "a calculated one from the Alexandria database"}, "values": {"filled_shells": {"Cr 3d": {"electrons_per_atom": 4.7, "centre_eV": -2.13, "lower_mark_eV": -5.4, "upper_mark_eV": -0.8}, "Ir 5d": {"electrons_per_atom": 7.5, "centre_eV": -2.71, "lower_mark_eV": -5.4, "upper_mark_eV": -0.4}, "S 3p": {"electrons_per_atom": 4.6, "centre_eV": -3.34, "lower_mark_eV": -5.6, "upper_mark_eV": -0.8}}, "states_at_the_fermi_level_per_eV_per_atom": 0.46, "mean_states_per_eV_per_atom_in_ranges_from_the_fermi_level": {"−1.5 to 0 eV": 0.9, "−0.3 to 0 eV": 0.65, "0 to 0.3 eV": 0.3, "0 to 1.5 eV": 0.061}, "shares_at_the_fermi_level_percent": {"Ir 5d": 47, "S 3p": 47, "Cr 3d": 3, "the rest": 4}, "states_at_the_fermi_level_per_eV_per_atom_of_its_element": {"Cr 3d": 0.13, "Ir 5d": 1.19, "S 3p": 0.39}}, "ground_state": {"method": "r²SCAN", "program": "our DFT code", "energy_above_hull_meV_per_atom": 71, "magnetic_order": "ferromagnetic"}, "notes_on_the_results": {"notes": ["Within 1.5 eV of the Fermi level the density of states, per eV and atom and averaged over about 0.1 eV, is highest (1.25) at −1.40 eV. It stays above half of that from −1.58 to −0.12 eV, which reaches beyond those 1.5 eV. Unaveraged, it is under 0.002, as in a gap or a very light band, from about +0.38 to +1.68 eV.", "The remaining notes are on the crystal's structure and ground state.", "The ground state's Fermi level lies about 0.4 eV below a gap of about 1.3 eV, with 1 hole between them for every 11 atoms."]}, "run_times": {"this_property": ["Our DFT code, r²SCAN single point with density of states (11 atoms, 294 k-points, 1,690-point k-mesh for the density of states, spin-polarised): 1.9 min on 16 vCPUs (Intel Xeon)."]}}